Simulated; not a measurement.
{"formula": "CoCr2O4", "space_group": "Fd-3m", "property": "surface energy and band edges", "of": {"face": "(1 1 0)", "termination": "half a plane of O, with half a plane of Cr at 0.14 Å, half a plane of O at 0.28 Å and CoCrO2 at 1.62 Å beneath it as cut"}, "method": {"name": "r²SCAN+U (U = 2.3 eV on Co and 1 eV on Cr) on a slab", "program": "dft", "known_error": "Magnets with a gap are untested, and on ten faces of other crystals ionisation energies were on average 0.8 eV too low in r²SCAN and 0.4 eV off in HSE06, and up to 1.7 and 1.1 too low. No slab in those tests had a U."}, "notes": ["The slab was started in the crystal's magnetic order, and no other was tried at the face.", "The band edges are the crystal's own, and leave out the face's states in the gap.", "The moments are sizes, for each element's outermost atoms, however deep those lie. Each is within a sphere whose radius is about 0.4 of its atom's shortest bond, so a change in that bond at the face changes the value by that alone.", "The cut isn't flat, but goes round some atoms.", "The cut breaks 16.2 Cr–O (1.99 Å) and 4.1 Co–O (1.98 Å) bonds per nm², for the two new faces together.", "In the slab's middle, the orbitals that have a U started from the crystal's own filling. Near its faces they went on from a thinner slab's, which had started from that too. The free atoms were slightly shaken. The outer ions' other fillings weren't searched, and one may lie lower.", "The slab is bare and stoichiometric. A learned potential (PET-OMat) chose its cut and starting positions, from which r²SCAN+U relaxed it, with its middle held. A reconstruction may have been missed.", "The remaining notes are on the crystal's structure and ground state.", "In our tests on oxides, the gap in r²SCAN with a U missed measured ones by 0.5 eV on average, and was about as often too wide as too narrow.", "r²SCAN+U can choose the wrong magnetic order, or give one to a crystal that really has none."], "structure": {"origin_choice": 2, "cell": {"a": 8.351}, "sites": [["Co", "8a", 0.125, 0.125, 0.125], ["Cr", "16d", 0.5, 0.5, 0.5], ["O", "32e", 0.2619, 0.2619, 0.2619]], "relaxed_in": "r²SCAN+U (U = 2.3 eV on Co and 1 eV on Cr)", "starting_structure": "a measured one from the Crystallography Open Database", "slab": {"atoms": 84, "thickness_A": 17.7, "surface_cell": {"a": 5.91, "b": 8.35, "gamma": 90.0}}}, "values": {"surface_energy_J_per_m2": 2.26, "ionisation_energy_eV": 5.98, "electron_affinity_eV": 3.32, "gap_at_face_eV": 1.1, "filled_surface_states_above_valence_top_eV": 0.83, "empty_surface_states_below_conduction_bottom_eV": 0.74, "tensile_surface_stress_averaged_over_directions_N_per_m": -0.4, "outer_atoms_move_out_from_slab_middle_A": {"O": -0.05}, "moment_within_spheres_of_topmost_atoms_μB": {"Cr": 2.16, "Co": 2.42}, "their_moment_within_spheres_in_the_crystal_μB": {"Cr": 2.45, "Co": 2.48}}, "ground_state": {"method": "r²SCAN+U", "program": "dft", "energy_above_hull_meV_per_atom": 0, "magnetic_order": "ferrimagnetic"}, "notes_on_the_results": {"notes": ["A calculation of the band edges in HSE06 failed."]}, "run_times": {"this_property": ["The learned potential PET-OMat, first guess at the structure, which DFT may not use (14 atoms): 7 s on 4 vCPUs (Intel Xeon).", "The learned potential PET-OMat, screening and relaxations of candidate slabs, 4 runs: from 63 s (at most 96 atoms, 1 face) to 2.6 min (at most 96 atoms, 6 faces) on 16 vCPUs, summing to 7.3 min.", "r²SCAN+U single point, 12 runs (spin-polarised): from 31 s (56 atoms, 6 k-points, cell with vacuum) to 15 min (70 atoms, 16 k-points, cell with vacuum) on 16 vCPUs (AMD EPYC), summing to 56 min.", "r²SCAN+U single point, 5 runs (spin-polarised): from 15 s (14 atoms, 108 k-points) to 33 s (28 atoms, 40 k-points) on 4 vCPUs (AMD EPYC), summing to 1.7 min.", "r²SCAN+U single point (70 atoms, 100 k-points, spin-polarised, cell with vacuum): 8.9 min on 32 vCPUs (AMD EPYC).", "r²SCAN+U relaxation in a fixed cell, 8 runs (spin-polarised): from 33 s (14 atoms, 108 k-points, 5 steps) to 21 min (84 atoms, 4 k-points, cell with vacuum, 10 steps) on 16 vCPUs (AMD EPYC), summing to 41 min.", "r²SCAN+U relaxation in a fixed cell, 2 runs (spin-polarised, cell with vacuum): 10 min (84 atoms, 25 k-points, 3 steps) and 19 min (140 atoms, 12 k-points, 7 steps) on 32 vCPUs (AMD EPYC).", "r²SCAN+U single point, out of memory (70 atoms, 100 k-points, spin-polarised, cell with vacuum): 23 s on 32 vCPUs (AMD EPYC).", "r²SCAN+U single point with band energies, 2 runs (spin-polarised, cell with vacuum): 7.2 min (84 atoms, 12 k-points, bands at 29 k-points) and 19 min (140 atoms, 15 k-points, bands at 22 k-points) on 16 vCPUs (AMD EPYC).", "r²SCAN+U single point with band energies (14 atoms, 4×4×4 k-mesh, bands at 1 k-point, spin-polarised): 7 s on 4 vCPUs (AMD EPYC).", "HSE06 single point with band energies (14 atoms, 4×4×4 k-mesh, bands at 2 k-points, spin-polarised): 37 s on 16 vCPUs (AMD EPYC).", "HSE06 single point, with its SCF unconverged (84 atoms, 6 k-points, spin-polarised, cell with vacuum): 20 min on 32 vCPUs (AMD EPYC).", "HSE06 single point, with its SCF unconverged (56 atoms, 6 k-points, spin-polarised, cell with vacuum): 15 min on 16 vCPUs (AMD EPYC).", "HSE06 single point, unfinished (84 atoms, 6 k-points, spin-polarised, cell with vacuum): 5.0 h on 32 vCPUs (AMD EPYC).", "HSE06 single point, unfinished (56 atoms, 6 k-points, spin-polarised, cell with vacuum): 10 h on 16 vCPUs (AMD EPYC).", "Together these used 391 vCPU-hours.", "These runs were for 5 cuts of its faces together."]}}